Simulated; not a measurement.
{"subject": "Segregation of H as an interstitial, at charge 0, to the Σ5 (210)[001] symmetric tilt boundary of Si (diamond)", "series": ["Guests as interstitials at the Σ5 (210)[001] symmetric tilt boundary of Si (diamond), in which the guest or its charge changes", "H as an interstitial, at charge 0, at the grain boundaries of Si (diamond), in which the boundary changes"], "method": "Plane-wave PAW r²SCAN, at a cutoff of 510 eV, with no spin–orbit coupling, zero-point energy or entropy. The periodic cell has 144 sites and one guest for every 0.99 nm² of the boundary, 10.2 Å from its images. Its size is fixed, and its second boundary is 14.6 Å away. The learned potential PET-MAD proposed forms at the boundary from 80 starts. r²SCAN relaxed 9 of those forms, mostly the likeliest to be lowest, and then 8 distortions of its lowest. The perfect crystal, in a cell of 216 sites, was searched likewise. Throughout, the perfect crystal included, the guest is an added atom. It may prefer another sort of site, which isn't compared here. A guest beside a vacancy wasn't tried, and a large one may lie lower there. Relaxations ran to 0.015 eV/Å, looser than the program's default, on 5 k-points with a Gaussian smearing of 0.01 eV. Each energy is a single point, with a search for lower electronic states, extrapolated to no smearing. The other cells' meshes are about as dense. The other methods are such single points on r²SCAN's lowest structures, scaled to their own volume of Si: HSE06 (480 eV, lengths × 0.999), DD-PBE0 (480 eV, lengths × 1.0024) and PBEsol (480 eV, lengths × 0.9978). DD-PBE0 is the dielectric-dependent hybrid, with 8.5% of exact exchange, from r²SCAN's ε∞ of the crystal. The hybrids' search is the program's lighter one, without its test of stability. Levels are one-electron energies, averaged over the k-points and counted from the perfect crystal's valence edge in the same method. Up to four near the gap are listed, if they lie in it or have a fifth of their weight near the guest. Neighbours are an element's atoms up to 1.25 times as far as its nearest. A Bader charge is left out where the program warned that the basins are ill-defined. A segregation energy is a form's energy less that of the guest's lowest form in the perfect crystal, so a negative one means that the boundary binds it. Whether the guest would dissolve or precipitate isn't tested.", "known_errors": "In our tests on 11 cases in semiconductors, twice the area moved the lowest segregation energy by 0.02 eV on average (5% of the mean size, and at most 0.15 eV). Harder searches on other potentials found a form over 0.05 eV lower, in the bulk or at the boundary, in none of 20 random cases.", "lab_check": "Too few measurements could be compared to pass or fail our segregation energies in semiconductors. The mean error of r²SCAN was 0.62 eV for 3 enthalpies in polycrystalline Si (52% of their size, with all of ours too weakly bound). The median of three of our higher-energy boundaries stood for a polycrystal.", "clean_boundary": {"method": "r²SCAN", "crystal": "diamond", "sigma": 5, "disorientation_deg": 36.87, "energy_J_m2": 0.424, "excess_volume_A": 0.03, "work_of_separation_J_m2": 2.96, "roomiest_hole_radius_A": 2.53, "roomiest_hole_radius_in_the_bulk_A": 2.36, "repeat_in_coincidence_cells": 1, "found_by": "A search of 1,396 trials on interatomic potentials, ranked by the learned PET-MAD, varied the grains' slide, the boundary's number of atoms and its repeat, at the crystal's composition. r²SCAN relaxed the lowest candidates, and this is the lowest of those that ended soundly, or the simplest that ties with it."}, "gap_of_the_perfect_crystal_eV": {"r²SCAN": 0.77, "HSE06": 1.14, "DD-PBE0": 0.99, "PBEsol": 0.47}, "in_the_perfect_crystal": [{"form": "interstitial", "r²SCAN": {"nearest_site_of_the_clean_cell_A": 1.18, "guest_to_neighbours_A": {"Si": [1.62, 1.62]}, "guest_Voronoi_volume_A3": 18.7, "largest_move_of_the_host_A": 0.44, "guest_Hirshfeld_moment_muB": 0.02, "cell_moment_muB": 1.0, "levels": [{"eV": 0.7, "filling": 1.0, "share_on_the_guest": 0.07, "share_within_3.2_A": 0.43}]}, "HSE06": {"guest_Hirshfeld_moment_muB": 0.02, "levels": [{"eV": 0.95, "filling": 1.0, "share_on_the_guest": 0.07, "share_within_3.2_A": 0.46}]}, "DD-PBE0": {"guest_Hirshfeld_moment_muB": 0.02}, "PBEsol": {"guest_Hirshfeld_moment_muB": 0.01}}, {"form": "interstitial", "r²SCAN": {"nearest_site_of_the_clean_cell_A": 1.79, "guest_to_neighbours_A": {"Si": [1.63]}, "guest_Voronoi_volume_A3": 14.3, "largest_move_of_the_host_A": 0.15, "guest_Bader_charge_e": -0.44, "guest_Hirshfeld_moment_muB": 0.18, "cell_moment_muB": 1.0, "levels": [{"eV": 0.33, "filling": 0.0, "share_on_the_guest": 0.18, "share_within_3.2_A": 0.42}], "above_the_lowest_eV": 0.21}}], "at_the_boundary": [{"form": "interstitial, 1.9 Å from the plane", "such_places_per_nm2": 6.04, "r²SCAN": {"nearest_site_of_the_clean_cell_A": 1.19, "guest_to_neighbours_A": {"Si": [1.65, 1.72]}, "guest_Voronoi_volume_A3": 19.2, "largest_move_of_the_host_A": 0.53, "guest_Hirshfeld_moment_muB": 0.03, "cell_moment_muB": 1.0, "levels": [{"eV": 0.63, "filling": 1.0, "share_on_the_guest": 0.1, "share_within_3.2_A": 0.54}, {"eV": 1.02, "filling": 0.0, "share_on_the_guest": 0.03, "share_within_3.2_A": 0.21}], "segregation_energy_eV": -0.41}, "HSE06": {"guest_Hirshfeld_moment_muB": 0.03, "levels": [{"eV": 0.83, "filling": 1.0, "share_on_the_guest": 0.11, "share_within_3.2_A": 0.57}]}, "DD-PBE0": {"guest_Hirshfeld_moment_muB": 0.03}, "PBEsol": {"guest_Hirshfeld_moment_muB": 0.01}}, {"form": "interstitial, on the plane", "such_places_per_nm2": 3.02, "r²SCAN": {"nearest_site_of_the_clean_cell_A": 1.26, "guest_to_neighbours_A": {"Si": [1.68, 1.68]}, "guest_Voronoi_volume_A3": 20.0, "largest_move_of_the_host_A": 0.42, "guest_Hirshfeld_moment_muB": 0.03, "cell_moment_muB": 1.0, "levels": [{"eV": 0.69, "filling": 1.0, "share_on_the_guest": 0.11, "share_within_3.2_A": 0.51}], "segregation_energy_eV": -0.37}}, {"form": "interstitial, 1.0 Å from the plane", "such_places_per_nm2": 6.04, "r²SCAN": {"nearest_site_of_the_clean_cell_A": 1.93, "guest_to_neighbours_A": {"Si": [1.58]}, "guest_Voronoi_volume_A3": 16.9, "largest_move_of_the_host_A": 0.35, "guest_Bader_charge_e": -0.57, "guest_Hirshfeld_moment_muB": 0.02, "cell_moment_muB": 0.2, "levels": [{"eV": 0.0, "filling": 0.6, "share_on_the_guest": 0.1, "share_within_3.2_A": 0.41}, {"eV": 0.1, "filling": 0.4, "share_on_the_guest": 0.1, "share_within_3.2_A": 0.42}], "segregation_energy_eV": -0.36}}, {"form": "interstitial, 0.3 Å from the plane", "such_places_per_nm2": 6.04, "r²SCAN": {"nearest_site_of_the_clean_cell_A": 1.18, "guest_to_neighbours_A": {"Si": [1.58, 1.8]}, "guest_Voronoi_volume_A3": 17.5, "largest_move_of_the_host_A": 0.63, "guest_Hirshfeld_moment_muB": 0.0, "cell_moment_muB": 0.2, "levels": [{"eV": 0.77, "filling": 0.6, "share_on_the_guest": 0.07, "share_within_3.2_A": 0.48}, {"eV": 0.88, "filling": 0.4, "share_on_the_guest": 0.05, "share_within_3.2_A": 0.4}], "segregation_energy_eV": -0.36}}, {"form": "interstitial, on the plane", "such_places_per_nm2": 3.02, "r²SCAN": {"nearest_site_of_the_clean_cell_A": 1.32, "guest_to_neighbours_A": {"Si": [1.64, 1.64]}, "guest_Voronoi_volume_A3": 17.1, "largest_move_of_the_host_A": 0.35, "guest_Hirshfeld_moment_muB": 0.0, "levels": [{"eV": 0.97, "filling": 0.4, "share_on_the_guest": 0.04, "share_within_3.2_A": 0.27}], "segregation_energy_eV": -0.18}}, {"form": "interstitial, 3.8 Å from the plane", "such_places_per_nm2": 6.04, "r²SCAN": {"nearest_site_of_the_clean_cell_A": 1.19, "guest_to_neighbours_A": {"Si": [1.61, 1.69]}, "guest_Voronoi_volume_A3": 18.7, "largest_move_of_the_host_A": 0.5, "guest_Hirshfeld_moment_muB": 0.03, "cell_moment_muB": 1.0, "levels": [{"eV": 0.66, "filling": 1.0, "share_on_the_guest": 0.09, "share_within_3.2_A": 0.51}, {"eV": 1.01, "filling": 0.0, "share_on_the_guest": 0.03, "share_within_3.2_A": 0.21}], "segregation_energy_eV": -0.13}}], "lowest_form": {"segregation_energy_eV": {"r²SCAN": -0.41, "HSE06": -0.42, "DD-PBE0": -0.38, "PBEsol": -0.29}, "agreement": "The methods agree on the sign. In r²SCAN, HSE06, DD-PBE0 and PBEsol the boundary binds the guest. They span 0.13 eV, or 31% of the largest."}, "structure": {"about": "The lowest form at the boundary, relaxed in r²SCAN, in Å, from the guest outwards. The boundary is normal to z.", "cell": [[8.166, 6.087, 0.0], [-8.166, 6.087, 0.0], [0.0, 0.0, 29.277]], "atoms": "H 0.00 0.00 0.00; Si -0.79 0.42 -1.39; Si 1.18 -0.48 1.16; Si 2.26 1.55 1.17; Si 2.19 -2.21 0.03; Si -2.00 -1.51 -1.84; Si -2.05 2.25 -0.74; Si -0.03 -0.36 3.16; Si 0.74 0.95 -3.06; Si -1.38 1.49 2.64; Si 0.39 2.89 1.87; Si -3.21 1.48 1.13; Si -3.33 -2.15 0.01; Si -0.60 3.94 0.02; Si 0.73 -3.89 -0.71; Si 3.47 2.16 -0.71; Si 3.48 -1.46 -1.79; Si -0.62 -3.30 -2.50; Si 2.10 -0.87 -3.62; Si 2.10 2.78 -2.49; Si -2.31 -3.12 1.88; Si -1.35 -2.15 3.79; Si -4.60 -0.35 0.76; Si -0.53 -4.54 1.13; Si 3.16 -3.22 1.89; Si 0.78 4.60 -1.78; Si 4.88 0.30 -1.08; Si -3.36 -0.89 -3.65; Si -3.40 2.81 -2.52; Si 4.07 1.60 2.67; Si 0.76 -2.69 -4.29; Si 1.37 0.33 4.94; Si -0.62 1.55 -4.86; Si 1.30 -4.55 2.64; Si 1.35 3.93 3.74; Si -2.69 2.17 4.45; Si -4.71 0.92 -2.97; Si 2.74 2.19 4.49; Si -1.97 3.40 -4.29; Si -1.98 -0.27 -5.46; Si 4.09 -2.14 3.74; Si 0.02 -3.93 4.47; Si -6.03 0.32 -1.08; Si 5.36 -0.33 2.99; Si -5.54 -0.36 2.99; Si -4.11 0.31 4.83; Si 2.71 -1.51 5.55; Si 6.30 -0.34 0.77; Si -0.60 5.20 -3.61; Si -2.76 -1.49 5.55; Si 3.46 -0.27 -5.46; Si -0.61 -2.08 -6.10; Si 3.46 3.38 -4.31; Si 0.01 0.92 6.78; Si 6.19 0.91 -2.97; Si -1.35 2.76 6.25; Si 4.83 1.53 -4.81; Si 0.75 2.15 -6.67; Si -0.04 4.58 5.53; Si 1.38 -3.32 6.26; Si -1.37 -0.89 7.37; Si 2.09 4.00 -6.12; Si 2.12 0.33 -7.30; Si -6.06 1.53 -4.81; Si -1.96 -3.95 -6.62; Si 4.10 2.78 6.27; Si -3.33 0.33 -7.30; Si 4.83 -2.07 -6.10; Si 0.74 -1.47 -7.94; Si 6.78 0.30 4.84; Si -4.68 2.14 -6.62; Si 4.08 -0.89 7.37; Si -0.02 -2.70 8.04; Si -5.43 0.90 6.71; Si 5.45 0.91 6.72; Si 1.36 1.53 8.60; Si -0.64 2.76 -8.43; Si -2.74 3.38 8.04; Si 2.70 3.39 8.05; Si -7.43 -0.28 -5.46; Si 2.10 -3.33 -8.40; Si -4.71 -1.47 -7.94; Si -1.94 0.93 -9.13; Si -4.09 1.52 8.56; Si 2.72 -0.29 9.21; Si -2.72 -0.28 9.21; Si -3.35 -3.33 -8.40; Si -1.37 -4.57 8.56; Si 3.50 0.93 -9.12; Si -0.58 -0.87 -9.82; Si -6.82 -0.89 7.36; Si 1.35 -2.09 9.85; Si 6.18 -1.46 -7.94; Si 0.78 -5.15 -9.12; Si 7.56 0.33 -7.30; Si -0.03 2.14 10.39; Si -1.37 4.00 9.85; Si -1.98 -2.74 -10.19; Si 0.74 3.35 -10.20; Si -4.09 -2.08 9.86; Si 0.00 5.80 9.20; Si 4.86 -0.87 -9.82; Si 3.46 -2.74 -10.19; Si -1.38 0.32 11.05; Si 2.11 1.58 -10.91; Si 2.70 -3.96 10.37; Si -2.75 -3.95 10.37; Si -3.33 1.58 -10.91; Si -6.03 -0.87 -9.82; Si 0.84 -0.22 -11.66; Si 4.06 0.32 11.05; Si 0.00 -1.48 11.69; Si -0.61 -4.51 -10.90; Si 2.18 -2.10 -12.01; Si -4.61 -0.22 -11.66; Si 1.36 2.75 12.17; Si -3.27 -2.10 -12.01; Si -0.55 3.99 -12.02; Si -1.36 -3.34 12.15; Si 5.44 -1.48 11.68; Si -5.45 -1.47 11.69; Si -6.83 0.32 11.04; Si -4.08 2.75 12.15; Si 2.68 0.93 12.87; Si -2.77 0.93 12.87; Si 0.37 -3.49 -12.77; Si -2.35 2.60 -12.77; Si 6.28 -0.22 -11.66; Si 3.09 2.60 -12.77; Si 1.32 -0.88 13.56; Si -1.44 -2.11 -13.52; Si -0.05 -5.16 12.87; Si -0.11 -0.22 -13.87; Si 1.28 3.99 -13.52; Si -4.12 -0.87 13.57; Si 4.00 -2.10 -13.53; Si 0.00 3.34 13.94; Si 2.72 -2.75 13.93; Si -2.73 -2.75 13.93; Si -1.38 1.58 -14.62; Si 5.34 -0.22 -13.87; Si -5.55 -0.22 -13.87; Si 6.76 -0.87 13.56; Si 4.07 1.58 -14.62; Si 1.34 -4.51 -14.63"}, "run_times": ["relaxations with the learned potential PET-MAD, which propose the guest's sites, 2 runs (144 to 216 atoms): 299 to 301 s each on 16 vCPUs (AMD EPYC).", "r²SCAN relaxation, 26 runs (144 to 216 atoms): 95 to 4,892 s each on 8 vCPUs (AMD EPYC, AMD EPYC 9755, Intel Xeon, Intel Xeon 6975P-C, Intel Xeon Platinum 8488C).", "r²SCAN relaxation, 3 runs (217 atoms): 1,057 to 1,427 s each on 16 vCPUs (Intel Xeon, Intel Xeon 6975P-C).", "r²SCAN relaxation, 5 runs (217 atoms): 33 to 47 s each on one H100.", "r²SCAN single point, with a search for lower electronic states, in the DFT code (216 atoms): 274 s on 16 vCPUs (AMD EPYC).", "r²SCAN single point, with a search for lower electronic states, in the DFT code, 3 runs (145 to 217 atoms): 23 to 28 s each on one H100.", "r²SCAN band edges of the perfect crystal (2 atoms): 3 s on 16 vCPUs (AMD EPYC).", "HSE06 stresses of the perfect crystal, for its lattice, in the DFT code (2 atoms): 7 s on 16 vCPUs (AMD EPYC).", "HSE06 single point, with a search for lower electronic states, in the DFT code, 3 runs (145 to 217 atoms): 33 to 52 s each on one H100.", "HSE06 band edges of the perfect crystal (2 atoms): 5 s on 16 vCPUs (AMD EPYC).", "r²SCAN electronic permittivity of the perfect crystal (2 atoms): 3 s on 16 vCPUs (AMD EPYC).", "DD-PBE0 stresses of the perfect crystal, for its lattice, in the DFT code (2 atoms): 12 s on 16 vCPUs (AMD EPYC).", "DD-PBE0 single point, with a search for lower electronic states, in the DFT code, 3 runs (145 to 217 atoms): 52 to 66 s each on one H100.", "DD-PBE0 band edges of the perfect crystal (2 atoms): 6 s on 16 vCPUs (AMD EPYC).", "PBEsol stresses of the perfect crystal, for its lattice, in the DFT code (2 atoms): 3 s on 16 vCPUs (AMD EPYC).", "PBEsol single point, with a search for lower electronic states, in the DFT code, 2 runs (216 to 217 atoms): 12 to 26 s each on one H100.", "PBEsol band edges of the perfect crystal (2 atoms): 3 s on 16 vCPUs (AMD EPYC).", "r²SCAN single point, with a search for lower electronic states, in the DFT code, 6 runs (144 to 145 atoms): 281 to 994 s each on 8 vCPUs (AMD EPYC, AMD EPYC 9755).", "r²SCAN single point, with a search for lower electronic states, in the DFT code, in which at least one calculation stopped for want of memory (145 atoms): 542 s on 8 vCPUs (AMD EPYC).", "HSE06 single point, with a search for lower electronic states, in the DFT code (144 atoms): 26 s on one H200.", "DD-PBE0 single point, with a search for lower electronic states, in the DFT code (144 atoms): 27 s on one H200.", "PBEsol single point, with a search for lower electronic states, in the DFT code (145 atoms): 404 s on 8 vCPUs (AMD EPYC).", "PBEsol single point, with a search for lower electronic states, in the DFT code, in which at least one calculation stopped for want of memory: 230 s on 8 vCPUs (AMD EPYC).", "PBEsol single point, with a search for lower electronic states, in the DFT code (144 atoms): 11 s on one H200."]}